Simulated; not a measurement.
{"formula": "CrGeTe3", "space_group": "Cmc2_1", "property": "relaxed structure and formation energy", "method": {"name": "r²SCAN+rVV10", "program": "dft", "known_error": "On layered crystals in our tests, it missed measured formation enthalpies by 0.08 eV per atom and volumes by 1.9% on average. Its competing phases and elements may have used any of our builds. Put on one zero, their energies agreed within 0.13 meV per atom in nine of ten, but about one magnetic run in fifty ended in another state."}, "notes": ["A learned potential took the relaxation's first steps, and DFT finished it. No distortion of lower symmetry was looked for, except any that an order of spins or orbitals brings, so the crystal may be unstable against one.", "The values with spin–orbit coupling rest on a further run, with no atom moved and the spins started along c. All the others leave it out.", "The hull is built from a list of measured and predicted phases of these elements, in the same method. Most of those were relaxed by a learned potential and then loosely by DFT, which in a few left the potential's cell as it was.", "In our tests the cohesive energies of 22 transition metals missed by 0.4 eV per atom on average, and a compound carries its elements' errors in proportion.", "The states at the Fermi level are averaged over about 0.1 eV.", "A label such as Te1 counts that element's sites, in the structure's order.", "r²SCAN+rVV10 can give a metal moments that are too large, or that the real one lacks, and can choose the wrong order."], "values": {"formation_energy_eV_per_atom": -0.209, "energy_above_hull_meV_per_atom": 92, "cohesive_energy_eV_per_atom": 3.27, "band_gap_eV": 0.0, "states_at_fermi_level_per_eV_per_atom": 0.31, "unenhanced_sommerfeld_coefficient_mJ_per_K2_per_mol_of_atoms": 0.73, "density_g_per_cm3": 6.15, "volume_Å3_per_atom": 27.38, "magnetic_order": "antiferromagnetic", "kind_of_order_is_decided_in_this_method": true, "net_moment_μB_per_formula_unit": 0.0, "formation_energy_with_spin_orbit_eV_per_atom": -0.205, "band_gap_with_spin_orbit_eV": 0.0, "states_at_fermi_level_with_spin_orbit_per_eV_per_atom": 0.36, "dimensions_of_bonding": 2, "is_polar": true, "nearest_neighbours_Å": {"Ge–Te": 2.7, "Cr–Te": 2.72}, "neighbours": {"Cr": "6 Te at 2.72 to 2.81 Å [CrTe₆ octahedron, angles 85 to 95°]", "Ge": "6 Te (4 at 2.70 to 2.87 and 2 at 3.29 Å)", "Te1": "2 Ge at 2.70 Å and 1 Cr at 2.76 Å", "Te2": "3 Cr (2 at 2.77 and 1 at 2.81 Å) and 3 Ge (1 at 2.87 and 2 at 3.29 Å)", "Te3": "2 Cr at 2.72 Å and 1 Ge at 2.73 Å"}, "shortest_distances_of_other_pairs_Å": {"Cr–Ge": 3.72, "Cr–Cr": 3.99, "Ge–Ge": 3.99}, "lowest_mixture_of_other_formulas": [{"formula": "Cr5Te8", "space_group": "C2/m", "share_of_atoms": 0.52, "formation_energy_eV_per_atom": -0.442, "structure_is_from": "the Materials Project"}, {"formula": "GeTe", "space_group": "R-3m", "share_of_atoms": 0.4, "formation_energy_eV_per_atom": -0.069, "structure_is_from": "Alexandria"}, {"formula": "Te", "share_of_atoms": 0.08}], "energy_above_that_mixture_meV_per_atom": 48}, "measured": ["Measured on Cr2Ge2Te6 (phase not stated): band gap 0.86 eV (77 K, at surface of bulk sample, scanning tunnelling spectroscopy).", "Measured on Cr2Ge2Te6 (R-3): band gap 0.6 eV (indirect, approximate).", "Measured on Cr2Ge2Te6 (trigonal, R-3): density 6.091 g/cm³ (293 K, calculated from X-ray cell).", "Measured on CrGeTe3 (R-3): net moment 0.6 μB/atom (roughly, at 2 K, by SQUID magnetometry, on a single crystal).", "Measured on CrGeTe3 (layered van der Waals honeycomb, R-3): saturation moment per atom 0.6 μB (single crystal, 2 K, isothermal magnetization).", "Measured on CrGeTe3 (R-3): volume 27.36 Å³/atom (270 K, diffraction)."], "structure": {"cell": {"a": 3.994, "b": 19.957, "c": 6.869}, "sites": [["Cr", "4a", 0, 0.1699, 0], ["Ge", "4a", 0, 0.356, 0.0285], ["Te", "4a", 0, 0.0761, 0.7054], ["Te", "4a", 0, 0.2553, 0.3259], ["Te", "4a", 0, 0.4049, 0.6573]], "relaxed_in": "r²SCAN+rVV10", "before_relaxation": {"source": "a calculated one from the Alexandria database", "space_group": "Cmc2_1", "cell": {"a": 4.02, "b": 20.333, "c": 6.95}, "sites": [["Cr", "4a", 0, 0.1733, 0], ["Ge", "4a", 0, 0.3542, 0.0291], ["Te", "4a", 0, 0.08, 0.7154], ["Te", "4a", 0, 0.2542, 0.3261], ["Te", "4a", 0, 0.4002, 0.6529]]}}, "notes_on_the_results": {"notes": ["Through its 6 Te, Cr shares a face with 1 Ge, edges with 2 Cr and 4 Ge, and corners with 4 Cr (Cr–Te–Cr 132°) and 2 Ge. Through its 6 Te, Ge shares a face with 1 Cr, edges with 4 Cr and 2 Ge, and corners with 2 Cr and 4 Ge (Ge–Te–Ge 141°).", "The strongest bonds, judged by their lengths, form layers, and the shortest contact between those is Te–Te at 3.97 Å.", "The formation energy is relative to antiferromagnetic bcc Cr, diamond Ge and trigonal Te.", "The crystal lies 92 meV per atom above another structure of this formula, a measured one (COD 1543733) in space group R-3. That structure has a formation energy of −0.301 eV per atom and 28.2 Å³ per atom, and is listed with 10 atoms in its primitive cell. On its own mesh of k-points, that structure's gap is 0.6 eV in r²SCAN+rVV10 (a full calculation may find another magnetic order, and a gap that differs by about 1 eV)."]}, "run_times": {"relaxation_and_ground_state": ["The learned potential PET-OMat, first guess at the structure, which DFT may not use (10 atoms): 15 s on 4 vCPUs (AMD EPYC).", "r²SCAN+rVV10 single point (10 atoms, 36 k-points, spin-polarised): 32 s on 4 vCPUs (Intel Xeon).", "r²SCAN+rVV10 single point, 10 runs (spin-polarised, light settings): from 11 s (10 atoms, 200 k-points) to 52 s (20 atoms, 100 k-points) on 16 vCPUs, summing to 3.8 min.", "r²SCAN+rVV10 relaxation, 4 runs (10 atoms, spin-polarised): from 52 s (144 k-points, 8 steps) to 75 s (320 k-points, 5 steps) on 16 vCPUs (Intel Xeon), summing to 4.4 min.", "r²SCAN+rVV10 single point with band energies (10 atoms, 320 k-points, bands at 256 k-points, spin-polarised): 95 s on 16 vCPUs (Intel Xeon).", "r²SCAN+rVV10 single point with density of states (10 atoms, 100 k-points, 800-point k-mesh for the density of states, spin-polarised): 40 s on 16 vCPUs (AMD EPYC).", "r²SCAN+rVV10+SOC single point with density of states (10 atoms, 100 k-points, 800-point k-mesh for the density of states): 2.4 min on 16 vCPUs (Intel Xeon).", "Together these used 3.5 vCPU-hours."]}}